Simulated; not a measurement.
{"formula": "Cu4Al", "space_group": "P2_13", "property": "Seebeck coefficient against doping and temperature", "of": {"carriers": "holes"}, "method": {"name": "Boltzmann equation at a constant relaxation time, on r²SCAN's bands with spin–orbit coupling", "program": "The DFT code and BoltzTraP2 26.3.1", "known_error": "In our tests on six undoped semimetals at 300 K, it had the wrong sign in four, and missed the measured coefficients by 9 to 177 μV/K. In later tests with the DFT code on ScAs and WSi₂, whose bands overlap by over 1 eV, it had the right signs, and missed their small coefficients by up to 7 μV/K. Our only test on a doped crystal whose bands overlap by over 0.1 eV in r²SCAN was Cu₃SbSe₄, which is really a semiconductor, and there it missed measured coefficients by up to 340 μV/K."}, "notes": ["Each mass is that of one parabolic band with as many holes and the same conductivity or Seebeck coefficient. Those are of the holes alone, and count the undoped crystal's own among them.", "While one sign of carrier conducts, the coefficient depends on how the relaxation time changes with energy, and not on its length. The second set of values has scattering in proportion to the density of states, which in doped crystals missed measurements by more, nearly always falling short, and sometimes had the wrong sign. Among undoped semimetals it had the measured sign in CoSi, NbP, NbAs, TaAs and ScAs, but on r²SCAN's bands not in Fe₂VAl.", "Doping only moves the Fermi level in the static crystal's bands, which is crude at 10²¹ per cm³. Phonon drag and polarons are left out, and whether the crystal can be so doped or so heated isn't calculated.", "The remaining notes are on the crystal's structure and ground state.", "A real form can lie above another if it is made at high pressure or temperature. DFT can also misrank two forms, as r²SCAN puts rutile above anatase, and hcp Co above bcc."], "caution": "Some of these results are doubtful; see the notes after them.", "values": {"net_doping_per_cm3": [1e+18, 1e+19, 1e+20, 1e+21], "seebeck_coefficient_microvolt_per_K": {"300 K": [4, 4, 4, 5], "600 K": [4, 4, 4, 6], "900 K": [3, 3, 3, 5]}, "seebeck_coefficient_with_scattering_by_density_of_states_microvolt_per_K": {"300 K": [-24, -24, -25, -29], "600 K": [-34, -34, -34, -33], "900 K": [-39, -39, -39, -37]}, "conductivity_over_relaxation_time_1e18_per_ohm_m_s": {"300 K": [310, 310, 310, 320], "600 K": [310, 310, 310, 320], "900 K": [320, 320, 320, 320]}, "undoped_seebeck_coefficient_microvolt_per_K": {"300 K": 4, "600 K": 4, "900 K": 3}, "undoped_seebeck_coefficient_with_scattering_by_density_of_states_microvolt_per_K": {"300 K": -24, "600 K": -34, "900 K": -39}, "undoped_conductivity_over_relaxation_time_1e18_per_ohm_m_s": {"300 K": 310, "600 K": 310, "900 K": 320}, "undoped_carriers_of_each_sign_per_cm3": {"300 K": 3.1e+21, "600 K": 3.1e+21, "900 K": 3.1e+21}, "fermi_level_below_the_valence_band_top_eV": {"300 K": [0.72, 0.73, 0.73, 0.77], "600 K": [0.71, 0.71, 0.72, 0.76], "900 K": [0.7, 0.7, 0.71, 0.75]}, "conductivity_mass_in_electron_masses": {"300 K": [0.51, 0.51, 0.51, 0.53], "600 K": [0.51, 0.51, 0.52, 0.53], "900 K": [0.53, 0.53, 0.53, 0.55]}, "seebeck_mass_in_electron_masses": {"300 K": [1.4, 1.4, 1.4, 1.5], "600 K": [1.4, 1.4, 1.4, 1.5], "900 K": [1.4, 1.4, 1.4, 1.5]}, "highest_power_factor_over_relaxation_time_1e10_W_per_m_K2_s": {"300 K": 0.91, "600 K": 0.97, "900 K": 0.87}, "doping_at_that_power_factor_per_cm3": {"300 K": 1e+21, "600 K": 1e+21, "900 K": 1e+21}, "seebeck_coefficient_at_that_power_factor_microvolt_per_K": {"300 K": 5, "600 K": 6, "900 K": 5}, "overlap_of_these_bands_eV": 1.1}, "structure": {"cell": {"a": 6.246}, "sites": [["Cu", "4a", 0.0587, 0.0587, 0.0587], ["Cu", "12b", 0.0493, 0.8748, 0.7023], ["Al", "4a", 0.6898, 0.6898, 0.6898]], "relaxed_in": "r²SCAN", "starting_structure": "a calculated one from the Materials Project"}, "ground_state": {"method": "r²SCAN", "program": "dft", "energy_above_hull_meV_per_atom": 39, "magnetic_order": "none"}, "notes_on_the_results": {"notes": ["The undoped crystal's own electrons and holes change the coefficient by 10 μV/K or more up to 10²¹ per cm³ at 300 K, up to 10²¹ at 600 K and up to 10²¹ at 900 K, and the second set's often at heavier doping and lower temperature too. Those values hang on the overlap, and on giving electrons and holes the same relaxation time. r²SCAN can close a real gap. HSE06 gives these bands no gap.", "The bands have an overlap of 1.10 eV, against an overlap of 1.02 eV without spin–orbit coupling. A narrow gap or an overlap can change much with the method, and these results with it.", "Within 0.3 eV of their top, the valence bands have maxima at R (one valley, shared by 2 bands), at a point near k = (0.45, 0.45, 0.45) (8 valleys, in one spin–orbit branch, 0.24 eV lower) and at a point near k = (0.45, 0.45, 0.45) (8 valleys, in one spin–orbit branch, 0.27 eV lower). Here k is in the reciprocal axes of the conventional cell. Valleys with a barrier of under 15 meV between them count as one. Where the coupling parts the spins, a valley that is named for a point may lie beside it.", "BoltzTraP2 interpolated the bands from 622 k-points that symmetry leaves distinct, and misses further points in and around the overlap by about 9 meV.", "If the real crystal has a gap, even HSE06 may leave it too narrow or closed, since the structure was relaxed without one, which can move the bonds that set it.", "The undoped values hang on the overlap, and the coefficient above all on the assumption that electrons and holes have the same relaxation time. At 300, 600 and 900 K the two sets disagree even in its sign, so the bands alone don't settle it.", "The highest power factor is sought among the dopings of 10¹⁷ to 10²¹ per cm³ that give the coefficient the carriers' own sign, and leave the Fermi level within 0.5 eV of the overlap. At 300, 600 and 900 K it is still rising at one of those limits. At 300, 600 and 900 K its coefficient is under 100 μV/K in size, so the carriers' own conduction of heat would leave a poor thermoelectric.", "The remaining notes are on the crystal's structure and ground state.", "Another structure of this formula, one built by analogy with a form of CuAu₃Al, in space group P2_1/m, lies 38 meV per atom below the crystal."]}, "run_times": {"this_property": ["r²SCAN+SOC single point with band energies, 7 runs (20 atoms, 250 k-points): from 67 s (bands at 22 k-points) to 5.0 min (bands at 125 k-points) on 16 vCPUs, summing to 19 min.", "BoltzTraP2, band interpolation and Boltzmann transport (20 atoms, 26 bands, 622 irreducible k-points): 23 s on 4 vCPUs (Intel Xeon).", "BoltzTraP2, band interpolation and search for valleys (20 atoms, 26 bands, 622 irreducible k-points): 17 s on 4 vCPUs (Intel Xeon).", "Together these used 5.2 vCPU-hours."]}}